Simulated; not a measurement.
{"formula": "MgCdS2", "space_group": "R-3m", "property": "relaxed structure and formation energy", "method": {"name": "r²SCAN", "program": "dft", "known_error": "On compounds other than oxides and halides in our tests, it missed measured formation enthalpies by 0.06 eV per atom and volumes by 1.6% on average. Its competing phases and elements may have used any of our builds. Put on one zero, their energies agreed within 0.13 meV per atom in nine of ten, but about one magnetic run in fifty ended in another state."}, "notes": ["A learned potential took the relaxation's first steps, and DFT finished it. No distortion of lower symmetry was looked for, except any that an order of spins or orbitals brings, so the crystal may be unstable against one.", "The hull is built from a list of measured and predicted phases of these elements, in the same method. Most of those were relaxed by a learned potential and then loosely by DFT, which in a few left the potential's cell as it was.", "The formation energy is relative to hcp Mg, hcp Cd and orthorhombic S₈.", "The gap in r²SCAN is typically 20 to 30% too narrow, by our tests."], "structure": {"cell": {"a": 3.774, "c": 18.505}, "sites": [["Mg", "3a", 0, 0, 0], ["Cd", "3b", 0, 0, 0.5], ["S", "6c", 0, 0, 0.2541]], "relaxed_in": "r²SCAN", "before_relaxation": {"source": "a calculated one from the Alexandria database", "space_group": "R-3m", "cell": {"a": 3.796, "c": 18.625}, "sites": [["Mg", "3a", 0, 0, 0], ["Cd", "3b", 0, 0, 0.5], ["S", "6c", 0, 0, 0.2545]]}}, "values": {"formation_energy_eV_per_atom": -1.183, "energy_above_hull_meV_per_atom": 60, "cohesive_energy_eV_per_atom": 3.36, "band_gap_eV": 1.96, "gap_is_direct": false, "least_direct_gap_eV": 2.15, "density_g_per_cm3": 4.38, "volume_Å3_per_atom": 19.02, "magnetic_order": "none", "dimensions_of_bonding": 3, "is_polar": false, "nearest_neighbours_Å": {"Mg–S": 2.63, "Cd–S": 2.71}, "neighbours": {"Mg": "6 S at 2.63 Å [MgS₆ octahedron]", "Cd": "6 S at 2.71 Å [CdS₆ octahedron]", "S": "3 Mg at 2.63 Å and 3 Cd at 2.71 Å"}, "shortest_distances_of_other_pairs_Å": {"Mg–Mg": 3.77, "Cd–Cd": 3.77, "Mg–Cd": 3.78}, "lowest_mixture_of_other_formulas": [{"formula": "CdS", "space_group": "P6_3mc", "share_of_atoms": 0.5, "formation_energy_eV_per_atom": -0.81, "structure_is_from": "the Materials Project"}, {"formula": "MgS", "space_group": "Fm-3m", "share_of_atoms": 0.5, "formation_energy_eV_per_atom": -1.677, "structure_is_from": "the Materials Project"}], "energy_above_that_mixture_meV_per_atom": 60}, "notes_on_the_results": {"notes": ["Through its 6 S, Mg shares edges with 6 Mg and 6 Cd, and corners with 6 Cd. Through its 6 S, Cd shares edges with 6 Mg and 6 Cd, and corners with 6 Mg.", "Another structure of this formula, one built by analogy in space group P-4m2, lies 42 meV per atom below the crystal. That structure has a formation energy of −1.226 eV per atom and 23.9 Å³ per atom, and is listed with 4 atoms in its primitive cell. On its own mesh of k-points, that structure's gap is 2.6 eV in r²SCAN.", "No moments survive from a start with parallel spins.", "The band gap is indirect, from the zone-boundary point k = (0, 0, 1.5) to the zone-boundary point k = (0, 0.5, 1). The least direct gap lies at the zone-boundary point k = (0, 0.5, 1). Here k is in the reciprocal axes of the conventional cell."]}, "run_times": {"relaxation_and_ground_state": ["The learned potential PET-MAD, first guess at the structure, which DFT may not use (4 atoms): 18 s on 4 vCPUs (Intel Xeon).", "r²SCAN single point, 2 runs (4 atoms): 6 s (108 k-points, spin-polarised) and 6 s (500 k-points) on 4 vCPUs (AMD EPYC).", "r²SCAN relaxation (4 atoms, 108 k-points, 5 steps): 7 s on 4 vCPUs (AMD EPYC).", "r²SCAN single point with band energies, 2 runs (4 atoms, 108 k-points): 6 s (bands at 9 k-points) and 7 s (bands at 99 k-points) on 4 vCPUs (AMD EPYC).", "Together these used 3.3 vCPU-minutes."]}}